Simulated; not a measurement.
{"series": "Core levels of the products of the adsorption of fluorinating gases on bare GaAs(110)", "what_changes": "the gas", "about": "These values are gathered from the members' own records, and the series may have further members that aren't given here. A pair of members is compared in the methods that have both. The methods disagree on it if two put it in opposite orders, each by more than any stated margin, and it's otherwise too close to tell if one is within that margin. Signs are counted likewise. A percentage is null where the mean size is within the margin. Agreement between methods doesn't show that they're right.", "quantities": [{"quantity": "F 1s binding energy from the clean face's vacuum level, in eV", "methods_and_checks": ["Plane-wave PAW DFT in VASP 6.6.1, as the difference of total energies with and without a core hole, corrected on a surface for the hole's periodic images. Each functional takes the same structure, which r²SCAN+rVV10 in our DFT code relaxed, mostly from a learned potential's proposal. Each element's binding energies are tied to one measured line, so the functionals' agreement on their size shows little, and it's their changes between members that test them. The runs have a frozen core, and on our test molecules r²SCAN's 2p shifts of Al, Si, P and S were on average 6 to 7% larger than all-electron PySCF's, by up to 0.6 eV, and some metals' were off by as large a share or more. A small shift whose initial- and final-state parts nearly cancel can be off by a larger one. A member with unlike atoms of an element gives the sort that its note names. Unless the quantity names an element, that atom can be of another element from one member to the next, as the one that binds comes first. Outside metals each face has its own zero, its vacuum level, so a change of binding energy between faces includes that of their potentials, and spectra wouldn't show it as it stands. Members can differ in their site and coverage, and their own records have the known errors."], "members": [{"member": "F2", "note": "1s of F, bonded to As of the surface; its sort is unchecked against measurements", "r²SCAN": 689.38, "HSE06": 689.3, "PBEsol": 689.31}, {"member": "NF3", "note": "1s of F, bonded to Ga of the surface; the mean of 1 at 688.04 and 1 at 688.48 in r²SCAN; its sort is unchecked against measurements", "r²SCAN": 688.26, "HSE06": 688.15, "PBEsol": 688.29}, {"member": "SF6", "note": "1s of F, bonded to 2 Ga of the surface; its sort is unchecked against measurements", "r²SCAN": 689.62, "HSE06": 689.51, "PBEsol": 689.47}, {"member": "ClF3", "note": "1s of F, bonded to 2 Ga of the surface; its sort is unchecked against measurements", "r²SCAN": 689.79, "HSE06": 689.67, "PBEsol": 689.67}, {"member": "XeF2", "note": "1s of F, bonded to As of the surface; its sort is unchecked against measurements", "r²SCAN": 689.37, "HSE06": 689.29, "PBEsol": 689.3}], "agreement": {"margin": 0.1, "all methods": {"on_each_member's_sign": {"agree": 5, "disagree": 0}, "on_each_pair's_order": {"agree": 9, "disagree": 0, "too_close_to_tell": 1}}, "HSE06 against r²SCAN": {"on_each_member's_sign": {"agree": 5, "disagree": 0}, "on_each_pair's_order": {"agree": 9, "disagree": 0, "too_close_to_tell": 1}, "mean_difference": -0.1, "mean_absolute_difference_as_percent_of_the_mean_size": 0.0, "mean_absolute_difference_in_changes_between_members_as_percent_of_their_mean_size": 3.3}, "PBEsol against r²SCAN": {"on_each_member's_sign": {"agree": 5, "disagree": 0}, "on_each_pair's_order": {"agree": 9, "disagree": 0, "too_close_to_tell": 1}, "mean_difference": -0.076, "mean_absolute_difference_as_percent_of_the_mean_size": 0.0, "mean_absolute_difference_in_changes_between_members_as_percent_of_their_mean_size": 12.4}}}, {"quantity": "shift of the named atom's line from the free molecule's, in eV", "methods_and_checks": ["Plane-wave PAW DFT in VASP 6.6.1, as the difference of total energies with and without a core hole, corrected on a surface for the hole's periodic images. Each functional takes the same structure, which r²SCAN+rVV10 in our DFT code relaxed, mostly from a learned potential's proposal. Each element's binding energies are tied to one measured line, so the functionals' agreement on their size shows little, and it's their changes between members that test them. The runs have a frozen core, and on our test molecules r²SCAN's 2p shifts of Al, Si, P and S were on average 6 to 7% larger than all-electron PySCF's, by up to 0.6 eV, and some metals' were off by as large a share or more. A small shift whose initial- and final-state parts nearly cancel can be off by a larger one. A member with unlike atoms of an element gives the sort that its note names. Unless the quantity names an element, that atom can be of another element from one member to the next, as the one that binds comes first. Outside metals each face has its own zero, its vacuum level, so a change of binding energy between faces includes that of their potentials, and spectra wouldn't show it as it stands. Members can differ in their site and coverage, and their own records have the known errors."], "members": [{"member": "F2", "note": "1s of F, bonded to As of the surface; counted from free F2's F bonded to F; its sort is unchecked against measurements", "r²SCAN": -7.37, "HSE06": -7.43, "PBEsol": -7.53}, {"member": "NF3", "note": "1s of F, bonded to Ga of the surface; the mean of 1 at -6.75 and 1 at -6.32 in r²SCAN; counted from free NF3's F bonded to N; its sort is unchecked against measurements", "r²SCAN": -6.53, "HSE06": -6.7, "PBEsol": -6.48}, {"member": "SF6", "note": "1s of F, bonded to 2 Ga of the surface; counted from free SF6's F bonded to S; its sort is unchecked against measurements", "r²SCAN": -5.26, "HSE06": -5.38, "PBEsol": -5.32}, {"member": "ClF3", "note": "2p3/2 of Cl, bonded to As of the surface; counted from free ClF3's Cl bonded to 3 F; its sort is unchecked against measurements", "r²SCAN": -9.22, "HSE06": -9.61, "PBEsol": -9.0}, {"member": "XeF2", "note": "1s of F, bonded to As of the surface; counted from free XeF2's F bonded to Xe; its sort is unchecked against measurements", "r²SCAN": -1.97, "HSE06": -1.93, "PBEsol": -2.16}], "agreement": {"margin": 0.1, "all methods": {"on_each_member's_sign": {"agree": 5, "disagree": 0}, "on_each_pair's_order": {"agree": 10, "disagree": 0}}, "HSE06 against r²SCAN": {"on_each_member's_sign": {"agree": 5, "disagree": 0}, "on_each_pair's_order": {"agree": 10, "disagree": 0}, "mean_difference": -0.14, "mean_absolute_difference_as_percent_of_the_mean_size": 2.6, "mean_absolute_difference_in_changes_between_members_as_percent_of_their_mean_size": 5.8}, "PBEsol against r²SCAN": {"on_each_member's_sign": {"agree": 5, "disagree": 0}, "on_each_pair's_order": {"agree": 10, "disagree": 0}, "mean_difference": -0.028, "mean_absolute_difference_as_percent_of_the_mean_size": 2.2, "mean_absolute_difference_in_changes_between_members_as_percent_of_their_mean_size": 6.2}}}, {"quantity": "shift from the substrate's own line, of a surface atom that the species has changed, in eV", "methods_and_checks": ["Plane-wave PAW DFT in VASP 6.6.1, as the difference of total energies with and without a core hole, corrected on a surface for the hole's periodic images. Each functional takes the same structure, which r²SCAN+rVV10 in our DFT code relaxed, mostly from a learned potential's proposal. Each element's binding energies are tied to one measured line, so the functionals' agreement on their size shows little, and it's their changes between members that test them. The runs have a frozen core, and on our test molecules r²SCAN's 2p shifts of Al, Si, P and S were on average 6 to 7% larger than all-electron PySCF's, by up to 0.6 eV, and some metals' were off by as large a share or more. A small shift whose initial- and final-state parts nearly cancel can be off by a larger one. A member with unlike atoms of an element gives the sort that its note names. Unless the quantity names an element, that atom can be of another element from one member to the next, as the one that binds comes first. Outside metals each face has its own zero, its vacuum level, so a change of binding energy between faces includes that of their potentials, and spectra wouldn't show it as it stands. Members can differ in their site and coverage, and their own records have the known errors."], "members": [{"member": "F2", "note": "2p3/2 of surface Ga bonded to 3 As, and to F of the species; its sort is unchecked against measurements", "r²SCAN": -0.04, "HSE06": -0.02, "PBEsol": -0.05}, {"member": "NF3", "note": "2p3/2 of surface Ga bonded to 2 As, and to F of the species; its sort is unchecked against measurements", "r²SCAN": 0.38, "HSE06": 0.47, "PBEsol": 0.32}, {"member": "SF6", "note": "2p3/2 of surface Ga bonded to 3 As, and to F of the species; its sort is unchecked against measurements", "r²SCAN": 0.38, "HSE06": 0.4, "PBEsol": 0.35}, {"member": "ClF3", "note": "2p3/2 of surface Ga bonded to 2 As, and to 2 F of the species; its sort is unchecked against measurements", "r²SCAN": 0.43, "HSE06": 0.46, "PBEsol": 0.39}, {"member": "XeF2", "note": "2p3/2 of surface Ga bonded to 3 As, and to F of the species; its sort is unchecked against measurements", "r²SCAN": -0.04, "HSE06": -0.01, "PBEsol": -0.05}], "agreement": {"margin": 0.1, "all methods": {"on_each_member's_sign": {"agree": 3, "disagree": 0, "too_close_to_tell": 2}, "on_each_pair's_order": {"agree": 6, "disagree": 0, "too_close_to_tell": 4}}, "HSE06 against r²SCAN": {"on_each_member's_sign": {"agree": 3, "disagree": 0, "too_close_to_tell": 2}, "on_each_pair's_order": {"agree": 6, "disagree": 0, "too_close_to_tell": 4}, "mean_difference": 0.038, "mean_absolute_difference_as_percent_of_the_mean_size": 15.0, "mean_absolute_difference_in_changes_between_members_as_percent_of_their_mean_size": 11.0}, "PBEsol against r²SCAN": {"on_each_member's_sign": {"agree": 3, "disagree": 0, "too_close_to_tell": 2}, "on_each_pair's_order": {"agree": 6, "disagree": 0, "too_close_to_tell": 4}, "mean_difference": -0.03, "mean_absolute_difference_as_percent_of_the_mean_size": 11.8, "mean_absolute_difference_in_changes_between_members_as_percent_of_their_mean_size": 9.6}}}]}